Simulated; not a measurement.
{"formula": "Tl3CuMn2Cl8", "space_group": "P-3m1", "property": "orbital make-up of the electronic states", "method": {"name": "r²SCAN+U+rVV10 (U = 1.7 eV on Mn), with Löwdin's projections of the states", "program": "our DFT code", "known_error": "In our tests on eleven compounds of Cr to Ni, VASP's U, which acts on other orbitals than our DFT code's, gave the d states 1 to 9 points more of the valence edge, in one made the lowest empty state another band's, and moved the d states' centre up by up to 0.4 eV and the anion's p down by up to 0.6 in the five where those were compared, while another choice of orbitals often changes a share by 10 to 60% of itself."}, "notes": ["Our DFT code projects the states on free atoms' orbitals, made orthogonal by Löwdin's method, and our own script averages over energy, so counts and shares are approximate.", "A shell's centre is the mean energy of the middle 80% of its filled states, over all its element's atoms, and its marks are the means around their 10% and 90% points. Its count includes its share of the bonds, so a formally empty shell has one too.", "Energies are from the valence-band top, and states are counted down to −12 eV, or −17 for Tl 6s, Tl 6p and Cl 3p. A shell may have gaps between its marks, so its centre is a mean and needn't be a level. Weight in a distant band can pull a mark far out, and the centre too.", "The U lowers the filled states of the shell that it acts on and raises the empty ones, so these figures depend on its size.", "The shares of the highest filled and the lowest empty state are means over any states that are degenerate with them. Those within 0.3 eV can differ, since a flatter band nearby can outweigh that state.", "The rest of the states lies in shells that aren't named, such as most elements' outer s, or in no orbital, as between the atoms. Most metals' empty p shells aren't projected on, so their neighbours' counts and shares take in part of that weight.", "These states are calculated without spin–orbit coupling, which would split Tl 6p.", "The remaining notes are on the crystal's structure and ground state.", "r²SCAN binds monovalent Cu in halides too weakly against divalent Cu and the metal, by 0.3 to 0.5 eV for each Cu atom in our tests against measurement. So it makes the real CuCl, CuBr and CuI unstable, and halides with less Cu too stable.", "In our tests on five chlorides and bromides, the gap in r²SCAN with a U was up to 1.5 eV too narrow.", "With spin–orbit coupling a gap in r²SCAN+U+rVV10 is usually too narrow, so it needn't be nearer the real one than the gap without.", "r²SCAN+U+rVV10 can choose the wrong magnetic order, or give one to a crystal that really has none."], "caution": "The crystal's structure or ground state is in some doubt; see the notes after the results.", "values": {"filled_shells": {"Tl 6s": {"electrons_per_atom": 2.0, "centre_eV": -5.05, "lower_mark_eV": -6.4, "upper_mark_eV": -2.6}, "Tl 6p": {"electrons_per_atom": 0.7, "centre_eV": null, "lower_mark_eV": null, "upper_mark_eV": -3.0}, "Cu 3d": {"electrons_per_atom": 9.9, "centre_eV": -0.58, "lower_mark_eV": -2.1, "upper_mark_eV": -0.1}, "Mn 3d": {"electrons_per_atom": 5.2, "centre_eV": -4.21, "lower_mark_eV": -5.8, "upper_mark_eV": -2.3}, "Cl 3p": {"electrons_per_atom": 5.6, "centre_eV": -3.88, "lower_mark_eV": -5.9, "upper_mark_eV": -2.5}}, "shares_within_0.3_eV_of_the_valence_band_top_percent": {"Cu 3d": 81, "Cl 3p": 13, "Mn 3d": 2, "the rest": 4}, "shares_within_0.3_eV_of_the_conduction_band_bottom_percent": {"Tl 6p": 70, "Mn 3d": 8, "Cl 3p": 6, "Tl 6s": 1, "the rest": 16}, "shares_of_the_highest_filled_state_percent": {"Cu 3d": 74, "Cl 3p": 20, "Mn 3d": 3, "the rest": 2}, "shares_of_the_lowest_empty_state_percent": {"Tl 6p": 79, "Cl 3p": 5, "Mn 3d": 3, "the rest": 12}}, "structure": {"cell": {"a": 6.969, "c": 8.931}, "sites": [["Tl", "1a", 0, 0, 0], ["Tl", "2d", "1/3", "2/3", 0.3903], ["Cu", "1b", 0, 0, 0.5], ["Mn", "2d", "1/3", "2/3", 0.7996], ["Cl", "2d", "1/3", "2/3", 0.0575], ["Cl", "6i", 0.1586, 0.8414, 0.6803]], "relaxed_in": "r²SCAN+U+rVV10 (U = 1.7 eV on Mn)", "starting_structure": "a calculated one from the Alexandria database"}, "ground_state": {"method": "r²SCAN+U+rVV10", "program": "our DFT code", "energy_above_hull_meV_per_atom": 106, "magnetic_order": "antiferromagnetic"}, "notes_on_the_results": {"notes": ["Part of Tl 6p lies far down, among the s bands, which pull its lower mark down to −16.3 eV, and can pull its centre too, which comes out at −6.58 eV, so neither is given as a value.", "The remaining notes are on the crystal's structure and ground state.", "The ground state's band edges weren't searched for again with spin–orbit coupling, so its gap with that may be too wide."]}, "run_times": {"this_property": ["Our DFT code, r²SCAN+U+rVV10 single point with density of states (28 atoms, 36 k-points, 280-point k-mesh for the density of states, spin-polarised): 4.9 min on 16 vCPUs (Intel Xeon)."]}}